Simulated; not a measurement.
{"material": "amorphous Hf₈₂Nb₁₈ oxide", "family": "amorphous high-κ oxides", "design": {"base": "Hf", "second": "Nb", "second_percent": 18, "third": null, "third_percent": 0, "fourth": null, "fourth_percent": 0, "nitrogen": 0}, "nominal_atomic_percent": {"Hf": 26.54, "Nb": 5.83, "O": 67.64}, "method": "One cell of this glass, which learned potentials quenched from the melt and DFT then relaxed. One cell's values scatter about the glass's. Springs kept the hot anions from pairing. So fast a quench leaves more disorder than a real glass has, and the composition may really crystallise or unmix. VASP then calculated the cells in r²SCAN+rVV10 at one k-point, without spin. A cell counts as relaxed if no force is over 0.15 eV/Å. A learned potential proposes how the ions follow a strain or a field, and directions in which it slides are pinned. That can leave one cell's modulus a fifth too high. The moduli are Voigt's averages, an upper bound. Neighbours are counted within 1.32 times the cation's usual distance to its three nearest anions, and their means are over the cations. The mean bond length averages each kind of bond's median. The formation energy is from the elements' crystals and molecules, whose runs had their own cutoff and k-meshes, with no correction. The electrons' responses are plain r²SCAN's. The spectrum is of independent electrons on a finer mesh, with the empty bands raised by HSE06's shift. Tauc's line is fitted where α is 30,000 to 200,000 per cm, and no gap is given where it ends well below the cells' lowest transitions. The index is at 633 nm, from ε∞ in a finite field, with that spectrum's dispersion.", "check_against_measurements": {"summary": "Against measurements on dense films and bulk glasses of oxides and oxynitrides, this method's mean error, and its root-mean-square error in a change, were: density 1% low and 5% (45 cases); Young's modulus 18% low and 21% (29 cases); index 1% high and 3% (34 cases); dielectric constant κ 3% low and 37% (76 cases); Tauc gap 13% low and 23% (31 cases, and 1 with no value). Over amorphous materials of all sorts, they were 1% high and 2% for 50 bond lengths, and 1% high and 13% for 53 coordination numbers. No formation energy or thermal conductivity was compared.", "properties": {"density": {"bar": "met", "least_change_taken_as_resolved": "12%"}, "Young's modulus": {"bar": "missed, with an error in a change of 21% (23% among films), against a bar of 11% and 64% for predicting no change", "least_change_taken_as_resolved": "26%"}, "refractive index": {"bar": "missed, with an error in a change of 4.1% among films, against a bar of 3.5% and 19% for predicting no change", "least_change_taken_as_resolved": "7%"}, "dielectric constant κ": {"bar": "missed, with an error in a change of 37% (45% among films), against a bar of 15% and 90% for predicting no change", "least_change_taken_as_resolved": "57%"}, "Tauc gap": {"bar": "missed, with an error in a change of 23%, against a bar of 9% and 39% for predicting no change", "least_change_taken_as_resolved": "26%"}, "mean bond length": {"bar": "missed, with an error in a change of 2.7% among films, against a bar of 2% and 22% for predicting no change", "least_change_taken_as_resolved": "4%"}, "mean coordination number": {"bar": "missed, with an error in a change of 13% (15% among films), against a bar of 10% and 69% for predicting no change", "least_change_taken_as_resolved": "17%"}}}, "atoms_in_the_cell": {"Hf": 27, "Nb": 6, "O": 69}, "density_g_per_cm3": 8.41, "youngs_modulus_gpa": 139.691, "mean_coordination": 6.364, "mean_bond_length_angstrom": 2.094, "formation_energy_ev_per_atom": -3.549, "static_dielectric_constant": 20.754, "refractive_index": 2.125, "tauc_gap_ev": 4.24, "bulk_modulus_gpa": 108.921, "shear_modulus_gpa": 54.302, "electronic_dielectric_constant": 4.36, "hse06_gap_between_levels_at_gamma_ev": 4.344, "failures": [], "structure_from_the_learned_potential": {"cubic_cell_side_angstrom": 10.882, "positions_angstrom": {"Hf": [[10.006, 8.383, 10.627], [7.0, 1.3, 3.675], [1.058, 0.56, 1.121], [5.45, 10.037, 6.303], [4.641, 7.374, 7.782], [1.584, 7.789, 8.468], [10.796, 0.166, 8.708], [4.864, 10.729, 1.566], [9.4, 5.778, 2.606], [2.534, 0.587, 6.868], [6.185, 4.55, 7.404], [10.115, 8.911, 6.509], [5.356, 1.26, 9.32], [3.609, 3.982, 4.984], [3.083, 4.707, 8.407], [6.236, 4.561, 2.692], [0.57, 5.47, 10.741], [4.11, 7.826, 4.136], [10.32, 0.775, 4.681], [1.32, 5.913, 5.676], [7.134, 9.422, 9.557], [7.916, 1.593, 7.155], [0.377, 8.342, 3.129], [7.257, 7.152, 4.991], [8.688, 0.121, 1.165], [0.189, 3.467, 7.714], [6.717, 7.811, 1.852]], "Nb": [[3.549, 3.268, 0.381], [9.139, 2.979, 10.65], [7.696, 6.184, 10.075], [1.114, 3.545, 2.73], [9.229, 3.881, 5.216], [2.936, 1.001, 3.917]], "O": [[2.804, 0.037, 2.135], [1.237, 1.728, 7.987], [4.346, 3.991, 6.863], [1.855, 2.552, 0.94], [10.598, 2.529, 5.907], [4.939, 8.804, 2.245], [10.786, 3.708, 9.732], [7.792, 4.191, 10.302], [10.191, 1.546, 0.78], [7.475, 5.784, 8.338], [7.891, 3.692, 6.608], [1.379, 5.084, 1.772], [8.95, 0.491, 3.175], [8.526, 1.992, 5.016], [6.813, 0.042, 2.063], [5.935, 6.228, 6.233], [4.912, 5.583, 8.767], [3.205, 6.058, 4.695], [9.226, 10.354, 10.028], [3.109, 2.122, 5.543], [1.865, 4.149, 6.812], [2.297, 8.338, 3.437], [6.419, 2.602, 8.239], [6.074, 8.806, 7.882], [8.54, 7.873, 6.26], [2.85, 6.443, 7.263], [7.033, 0.208, 8.376], [6.611, 0.683, 5.695], [7.811, 1.607, 0.027], [10.584, 8.852, 8.626], [10.864, 6.58, 4.077], [10.137, 3.93, 3.492], [4.327, 0.354, 7.839], [4.082, 8.379, 6.094], [2.642, 4.769, 10.441], [8.252, 7.593, 3.213], [1.54, 4.257, 4.387], [4.815, 4.263, 1.324], [9.899, 4.303, 1.087], [3.392, 8.307, 8.97], [3.812, 10.653, 5.228], [1.009, 7.527, 10.426], [9.447, 2.008, 8.576], [10.424, 7.206, 1.607], [1.444, 0.332, 5.096], [0.726, 7.614, 6.507], [6.325, 7.443, 10.702], [7.542, 5.847, 1.484], [4.538, 1.575, 0.4], [10.424, 9.523, 4.569], [3.043, 2.855, 3.125], [5.606, 10.356, 10.521], [5.441, 3.838, 4.332], [10.289, 4.966, 6.358], [8.069, 5.229, 4.247], [1.364, 10.015, 7.5], [3.916, 2.912, 9.358], [9.6, 0.051, 6.736], [10.729, 9.802, 1.542], [1.222, 10.868, 10.171], [7.323, 2.927, 2.63], [9.585, 6.284, 10.377], [1.056, 5.646, 8.702], [5.696, 6.573, 3.333], [6.133, 8.818, 4.767], [8.387, 7.94, 9.324], [8.106, 9.005, 0.832], [0.742, 1.532, 3.121], [4.9, 0.99, 3.311]]}}, "structure_relaxed_by_dft": {"cubic_cell_side_angstrom": 10.857, "positions_angstrom": {"Hf": [[10.0, 8.329, 10.553], [6.982, 1.242, 3.662], [1.036, 0.565, 1.113], [5.448, 10.024, 6.363], [4.672, 7.344, 7.833], [1.71, 8.095, 8.394], [10.726, 0.217, 8.678], [4.834, 10.683, 1.548], [9.382, 5.802, 2.57], [2.576, 0.668, 6.877], [6.168, 4.527, 7.368], [10.062, 8.878, 6.484], [5.408, 1.286, 9.354], [3.549, 4.003, 4.985], [3.069, 4.656, 8.37], [6.243, 4.561, 2.725], [0.55, 5.355, 10.651], [4.107, 7.852, 4.182], [10.315, 0.769, 4.669], [1.281, 5.928, 5.682], [7.145, 9.403, 9.528], [7.888, 1.593, 7.106], [0.378, 8.341, 3.107], [7.215, 7.13, 4.961], [8.65, 0.067, 1.173], [0.183, 3.488, 7.721], [6.688, 7.815, 1.834]], "Nb": [[3.551, 3.282, 0.41], [9.04, 2.945, 10.673], [7.663, 6.151, 10.034], [1.087, 3.529, 2.701], [9.207, 3.853, 5.177], [2.948, 0.979, 3.911]], "O": [[2.782, 0.036, 2.107], [1.257, 1.772, 7.989], [4.33, 3.97, 6.858], [1.834, 2.532, 0.919], [10.6, 2.544, 5.861], [4.893, 8.774, 2.25], [10.675, 3.553, 9.788], [7.69, 4.163, 10.298], [10.113, 1.522, 0.811], [7.508, 5.736, 8.295], [7.839, 3.679, 6.537], [1.356, 5.047, 1.715], [8.923, 0.454, 3.175], [8.528, 1.973, 4.987], [6.787, 10.79, 2.086], [5.91, 6.233, 6.242], [4.929, 5.534, 8.768], [3.194, 6.104, 4.812], [9.189, 10.328, 9.995], [3.174, 2.11, 5.514], [1.905, 4.166, 6.672], [2.283, 8.353, 3.47], [6.431, 2.604, 8.221], [6.131, 8.744, 7.865], [8.518, 7.814, 6.235], [2.785, 6.503, 7.466], [7.012, 0.188, 8.302], [6.59, 0.679, 5.665], [7.705, 1.532, 0.006], [10.544, 8.925, 8.559], [10.818, 6.599, 4.07], [10.106, 3.96, 3.466], [4.354, 0.398, 7.839], [4.075, 8.37, 6.167], [2.658, 4.773, 10.416], [8.237, 7.607, 3.187], [1.537, 4.33, 4.304], [4.797, 4.284, 1.364], [9.832, 4.279, 1.101], [3.522, 8.465, 8.994], [3.815, 10.6, 5.224], [0.994, 7.399, 10.176], [9.393, 1.983, 8.519], [10.46, 7.195, 1.555], [1.46, 0.36, 5.122], [0.756, 7.647, 6.529], [6.304, 7.446, 10.639], [7.512, 5.858, 1.478], [4.559, 1.591, 0.436], [10.419, 9.509, 4.562], [3.02, 2.841, 3.11], [5.614, 10.326, 10.502], [5.409, 3.892, 4.357], [10.246, 4.959, 6.315], [8.025, 5.223, 4.194], [1.456, 10.032, 7.528], [3.935, 2.896, 9.367], [9.608, 0.055, 6.711], [10.695, 9.774, 1.528], [1.18, 10.817, 10.139], [7.279, 2.884, 2.622], [9.549, 6.23, 10.36], [0.976, 5.2, 8.618], [5.684, 6.585, 3.348], [6.093, 8.806, 4.783], [8.399, 7.905, 9.281], [8.122, 8.936, 0.801], [0.723, 1.514, 3.111], [4.887, 0.968, 3.3]]}}, "run_times": ["melt and quench on the learned potential PET-MAD-S 1.6 (with VASP's single points, to correct its pressure), 6 runs (102 atoms): 7,033 to 10,134 s each on 4 vCPUs (AMD EPYC).", "r²SCAN+rVV10 relaxation in VASP, 6 runs (102 atoms): 496 to 2,110 s each on 16 vCPUs (AMD EPYC).", "r²SCAN response to a field in VASP, 4 runs (102 atoms): 2,289 to 3,598 s each on 16 vCPUs (AMD EPYC, Intel Xeon).", "r²SCAN+rVV10 force constants in VASP, 4 runs (102 atoms): 687 to 1,152 s each on 16 vCPUs (AMD EPYC).", "r²SCAN+rVV10 elastic constants in VASP, 6 runs (102 atoms): 1,010 to 1,857 s each on 16 vCPUs (AMD EPYC, Intel Xeon).", "HSE06 levels in VASP, 4 runs (102 atoms): 216 to 441 s each on 16 vCPUs (AMD EPYC, Intel Xeon).", "r²SCAN optical spectrum in VASP, 4 runs (102 atoms): 672 to 1,173 s each on 16 vCPUs (AMD EPYC)."]}